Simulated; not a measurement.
{"formula": "YScWO6", "space_group": "P-31c", "property": "band gap", "method": {"name": "HSE06, without phonons or spin–orbit coupling, but for the values that name the coupling", "program": "dft"}, "notes": ["The change that spin–orbit coupling makes to the gap is from HSE06 made self-consistent with it."], "structure": {"cell": {"a": 5.259, "c": 9.581}, "sites": [["Y", "2b", 0, 0, 0], ["Sc", "2c", "1/3", "2/3", 0.25], ["W", "2d", "2/3", "1/3", 0.25], ["O", "12i", 0.0248, 0.3685, 0.6385]], "relaxed_in": "r²SCAN", "starting_structure": "a calculated one from the Alexandria database"}, "values": {"band_gap_eV": 4.84, "gap_type": "direct", "valence_top_at": "M", "conduction_bottom_at": "M", "least_direct_gap_eV": 4.84, "band_gap_with_spin_orbit_eV": 4.72, "least_direct_gap_with_spin_orbit_eV": 4.72}, "ground_state": {"method": "r²SCAN", "program": "dft", "energy_above_hull_meV_per_atom": 33, "band_gap_eV": 3.77, "band_gap_with_spin_orbit_eV": 3.65, "magnetic_order": "none"}, "notes_on_the_results": {"notes": ["The valence bands are as high at Γ, to within 0.01 eV."], "on_the_method": {"known_error": "In our tests on 35 oxides of early transition metals to which it gave over 4 eV, HSE06's gap was always wider than the measured one, mostly an edge of absorption, by 1.0 eV on average."}}, "run_times": {"this_property": ["HSE06 single point with band energies (18 atoms, 32 k-points, bands at 1 k-point): 18 s on 16 vCPUs (AMD EPYC).", "HSE06 single point (18 atoms, 32 k-points): 15 s on 16 vCPUs (AMD EPYC).", "HSE06+SOC single point (18 atoms, 32 k-points): 1.7 min on 16 vCPUs (AMD EPYC).", "Together these used 36 vCPU-minutes."]}}